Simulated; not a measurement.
{"formula": "MgRh6P4", "space_group": "P-6m2", "property": "Bader charges", "method": {"name": "r²SCAN, with Bader's analysis of the density", "program": "our DFT code", "known_error": "In our tests on over 100 crystals, our DFT code's and VASP's mean charges of an element differed by 0.01 e in the median, and by about 0.3 e at most, in perchlorates, where our DFT code's match a calculation with all the electrons."}, "notes": ["Sites are numbered by element in the order of the structure's list, and are given only where an element's atoms differ by 0.05 e or more.", "A Bader charge is not an oxidation state: in a salt it's usually smaller, and in an alloy it also counts how the atoms share the space.", "Our own script averages the atoms' charges, and gives any maximum of the density on a bond between two like atoms of a non-metal or metalloid to those atoms.", "Electrons between the atoms, as in an electride, count as an atom's unless the density has a maximum there."], "values": {"mean_charges_e": {"Mg": 1.67, "Rh": -0.15, "P": -0.19}, "charges_of_unlike_sites_e": {"Rh1": 0.01, "Rh2": -0.31, "P1": -0.08, "P2": -0.23}, "mean_basin_volumes_Å3": {"Mg": 5.8, "Rh": 15.0, "P": 13.8}}, "structure": {"cell": {"a": 7.026, "c": 3.532}, "sites": [["Mg", "1a", 0, 0, 0], ["Rh", "3j", 0.5339, 0.4661, 0], ["Rh", "3k", 0.1923, 0.8077, 0.5], ["P", "1c", "1/3", "2/3", 0], ["P", "3k", 0.8135, 0.1865, 0.5]], "relaxed_in": "r²SCAN", "starting_structure": "a measured one from the Crystallography Open Database"}, "ground_state": {"method": "r²SCAN", "program": "our DFT code", "energy_above_hull_meV_per_atom": 32, "magnetic_order": "none"}, "run_times": {"this_property": ["Our DFT code, r²SCAN single point with Bader charges (11 atoms, 686 k-points): 37 s on 4 vCPUs (AMD EPYC)."]}}